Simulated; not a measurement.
{"formula": "Pd6AuBi", "space_group": "P4/mmm", "property": "Mössbauer parameters", "of": {"nucleus": "197Au"}, "method": {"name": "r²SCAN", "program": "dft", "known_error": "Those of linear gold(I) were 11 to 38% too small, and those of square-planar gold(III) up to 1.9 mm/s off, most of all where the measured one is near zero."}, "notes": ["Spin–orbit coupling is left out, which can move the gradients at and beside Au and Bi. In our tests it moved some heavy elements' by next to nothing, and Bi's in Bi₂Se₃ by over half."], "caution": "The crystal's structure or ground state is in some doubt; see the notes after the results.", "structure": {"cell": {"a": 5.644, "c": 4.101}, "sites": [["Pd", "2e", 0, 0.5, 0.5], ["Pd", "4j", 0.2468, 0.2468, 0], ["Au", "1b", 0, 0, 0.5], ["Bi", "1d", 0.5, 0.5, 0.5]], "relaxed_in": "r²SCAN", "starting_structure": "a calculated one from the Alexandria database"}, "values": {"sites": {"Au": {"isomer_shift_mm_per_s": null, "quadrupole_splitting_mm_per_s": -0.21, "Vzz_1e21_V_per_m2": -2.0, "asymmetry": 0, "Vzz_axis": "along c"}}}, "ground_state": {"method": "r²SCAN", "program": "dft", "energy_above_hull_meV_per_atom": 10, "magnetic_order": "none"}, "notes_on_the_results": {"notes": ["The parameters are for atoms at rest. Velocities are for the γ ray of 77.3 keV. The splitting has the sign of eQVzz, for the ground level's tabulated quadrupole moment Q of +547 mb (Stone, IAEA, INDC(NDS)-0833, 2021).", "At Au the isomer shift comes out as +1.06 mm/s.", "By Löwdin's projections in the DFT code, Au's d orbitals hold 9.71 electrons, and dxy + dx²−y² − (dxz + dyz)/2 − dz² is −0.01, with z along the axis of Vzz. These counts move charge from anions to cations, so they compare only between sites with like neighbours, and to about 0.03 electron. A positive imbalance makes Vzz more positive, but uneven p orbitals, which aren't counted, often outweigh it.", "The isomer shift is against a source in Pt, from the density at the nucleus by a straight line that is fitted to the measured shifts of 12 sites. It misses those by nearly a fifth of their range, so the shift isn't given as a value.", "The remaining notes are on the crystal's structure and ground state.", "The crystal lies 10 meV per atom above another structure of this formula, one from our own calculations in space group Fm-3m."]}, "run_times": {"this_property": ["r²SCAN single point with electric field gradients (8 atoms, 3,146 k-points): 73 s on 4 vCPUs (Intel Xeon).", "r²SCAN single point with electric field gradients on a coarser k-mesh as a check (8 atoms, 1,408 k-points): 1.7 min on 4 vCPUs (Intel Xeon).", "r²SCAN single point (8 atoms, 686 k-points): 26 s on 4 vCPUs (AMD EPYC).", "Together these used 13 vCPU-minutes."]}}